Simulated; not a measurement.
{"title": "HF breaking the last Si–O back bond of (*O)SiF₃, with a second HF as the proton's relay, on amorphous SiO₂ with 4.1 OH per nm² (after 2 HF), at site 1", "sort": "cleavage of the last back bond", "process": "chemical etching, by neutral molecules or atoms in a vacuum, with no ions, light or solvent", "equation": "(*O)SiF₃ + HF(g) + HF(g) → *OH + HF(g) + SiF₄(g)", "notation": "A star marks an atom that is bound to the rest of the solid, a dot a dangling bond, and (g) one molecule or atom in the gas.", "surface": "amorphous SiO₂ with 4.1 OH per nm². On the reacting Si atom, F took the place of OH. The surface had already been through (*O)₃SiF + HF(g) → (*O)₂SiF₂ + *OH. Then came (*O)₂SiF₂ + HF(g) → (*O)SiF₃ + *OH. Each earlier step gave the lowest such product that a search found, whatever its barrier. The values are those of this slab's site 1 alone, and a glass's other sites can differ widely, even with the same formula.", "molecules": ["HF, hydrogen fluoride"], "series": [{"series": "A molecule breaks one of a surface atom's bonds (the etchant: HF; the surface: amorphous SiO₂ with 4.1 OH per nm²; the site: 1; the bond: to *O (a back bond); the atom's end groups: F₃; the atom's bonds to the solid: 1; the earlier steps: 2 × HF)", "what_changes": "the proton's relay", "here": "HF"}, {"series": "A molecule breaks one of a surface atom's bonds (the etchant: HF; the proton's relay: HF; the atom's end groups: F₃; the atom's bonds to the solid: 1; the earlier steps: 2 × HF; the kind of bond: one to the solid)", "what_changes": "the surface and its site", "here": "amorphous SiO₂ with 4.1 OH per nm²; site 1; (*O)SiF₃; bond to *O (a back bond)"}, {"series": "A molecule breaks one of a surface atom's bonds (the etchant: HF; the proton's relay: HF; the surface: amorphous SiO₂ with 4.1 OH per nm²; the site: 1; the atom's end groups at first: F; the kind of bond: one to the solid; the earlier steps' gas: HF)", "what_changes": "the number of earlier steps on that atom", "here": "2, (*O)SiF₃, bond to *O (a back bond)"}], "method": {"slab": "The slab was cut from a glass that the learned potential PET-MAD-S 1.6 quenched from the melt, and that r²SCAN+rVV10 relaxed to zero stress. Its lower part is held, and the cut bonds there are capped with H or OH. That potential chose which silanols to condense, and annealed the top, and r²SCAN+rVV10 then chose among several forms. For this record DFT relaxed all but the 34 held atoms of the slab's 104 (Si₂₉H₁₃O₅₉F₃), in a periodic cell of 12.05 by 12.04 Å at 91° (1.45 nm²) that is 30 Å high.", "dft": "Plane-wave PAW DFT, with a cutoff of 570 eV (around which the plane waves fade out), the Γ point alone, Gaussian smearing of 0.01 eV and a dipole correction. Each gas is one molecule in a box, at the same cutoff. Structures were converged on r²SCAN+rVV10's own forces, to 0.03 eV/Å unless a doubt says otherwise, by our optimiser, in which a learned potential only chooses the next point. Each energy is then a single point with a search for lower electronic states, magnetic ones included. The values in HSE06-D3(BJ), rev-vdW-DF2, RPBE and ωB97M-V are such single points on r²SCAN+rVV10's structures, and not those methods' own minima or saddles. RPBE has no dispersion term, so can put a state that dispersion binds, as it does a large adsorbed molecule, far too high.", "search": "Paths were searched with the potential PET-MAD (PET-MAD-S 1.6, learned from r²SCAN without spin), with D3(BJ) added. From 1 choice of reacting atoms it relaxed 179 poses with the bonds half made, tried to climb from 28 of them to saddles, and drove the bonds from 16 other starts, and found 12 paths, repeats included. 7 of the lowest paths were then tried in DFT. Each saddle has a negative curvature in DFT, and was followed down on both sides. A lower path, or another reaction altogether, may exist. Any barrier between the gas and the path's start wasn't searched for in DFT. Beside those counts, a second search from 40 new starts, with another learned potential, offered DFT one further path. The lowest product was also sought by a second search, from new starts. Adsorbed forms were then sought again, by 236 relaxations on PET-MAD, this time also keeping those in which a proton passes to a base. DFT relaxed none of the new forms. ", "clusters": "A value “on a cluster” is the slab's in ωB97M-V, plus the named method's less ωB97M-V's on H9F5O2Si3, which is cut from each structure around the reacting atoms, with H on its 6 cut bonds. A gas is its own cluster. Those runs are the DFT code's, all-electron and scalar-relativistic, with the functionals in x2c-TZVPPall with added diffuse functions, and with no counterpoise correction. CCSD(T) is on restricted Hartree–Fock orbitals, with a frozen core and frozen natural orbitals, in x2c-TZVPPall, and MP2 adds the step to x2c-QZVPPall with diffuse functions, without extrapolating. Whatever the cluster leaves out, such as most of a molecule's binding by dispersion, stays the hybrid's. As a test of the cut, the change from r²SCAN+rVV10 to ωB97M-V in the barrier differs by 0.04 eV between cluster and slab, or 6% of that value. The lowest product has a cluster of its own, around its reacting atoms and any other changed bonds, which is cut from the surface before the step too. No test of that cut is given.", "zero_point_terms": "They are harmonic, from the vibrations of 12 atoms at and around the reacting bonds, with all the others held.", "warnings": "The optimiser's points go through the program's interface for dynamics, which can warn of a trajectory's energy whenever the search jumps to an unrelated structure. A real change of electronic state at a given structure shows against its single point, and is then listed as a doubt."}, "known_errors": ["Where 17 saddles from the same search were set against experiments, mostly for small molecules on silicon and metals, r²SCAN+rVV10's energy from the gas was off by 0.38 eV on average (70% of their mean size), and too low in 16. Against seven measured activation energies of eliminations from silanes, halodisilanes and germanes in the gas, r²SCAN+rVV10 with zero-point terms was off by 0.18 eV on average (8%), and missed our mark on the changes between like reactions (0.28 eV off, or about 100% of their mean size). On those molecules ωB97M-V (7%) and CCSD(T) (5%) met our marks. The highest step of one atom's removal didn't predict the measured activation energies of eight whole etches of Si and SiO₂, and missed our mark. Three of those, all by halogens or their atoms, had a stage for which no path to a stable product was found, and the other five were off by 0.8 eV on average (about 80%).", "In a random 44 steps with a whole barrier, a harder search from another seed moved that by a mean 0.04 eV (3%), and lowered no highest saddle by over 0.05 eV, but in two it found only a barrier 0.3 or 0.5 eV (5 or 48%) higher. Of eight with a partial or stray path, it lowered one by 1.05 eV (75% of those barriers' mean). Of 11 with no barrier, it gave a saddle in one. ", "Energies are electronic ones, extrapolated to no smearing, with no zero-point, thermal or entropy terms and no spin–orbit coupling. They hold for this slab and coverage, and the slab's size wasn't varied for this case.", "A lower adsorbed form may still lie nearby. ", "A surface that earlier steps prepared may not be in its lowest form. "], "doubts": ["This is one patch of 1.5 nm² of one glass, whose sites differ from each other and from other patches'. It has strained small rings, and hollows about 5 Å deep."], "reacting_bonds": {"mechanism_searched": "The reacting Si atom gains F, and the O atom from which it parts gains H. The proton goes by way of a second HF, which takes it and gives up one of its own.", "site_and_mechanism": "by a relay", "bonds_to_form": ["Si74–F105", "F107–H106", "O78–H108"], "bonds_to_break": ["F105–H106", "F107–H108", "Si74–O78"]}, "outcome": "Three saddles were found on the path. The step's largest rise is from the adsorbed complex to the products apart. On the way other bonds change, and later change back (in intermediate 2, O90–H108 formed). A proton is held on the way by the surface's own O, so the surface helps this path as a base or a relay would. ", "values": [{"quantity": "barrier", "definition": "The energy of saddle 2 less that of the adsorbed complex. It's the path's largest rise from a minimum to a later saddle. The path itself starts 0.05 eV above the latter, and no barrier between those two was calculated.", "eV": {"r²SCAN+rVV10": 0.67, "CCSD(T) on a cluster": 0.85, "HSE06-D3(BJ)": 0.71, "rev-vdW-DF2": 0.62, "RPBE": 0.76, "ωB97M-V": 0.72}, "agreement": "The slab's 4 methods with dispersion span 0.10 eV, or 15% of r²SCAN+rVV10's value.", "zero_point_term_to_add_eV": {"r²SCAN+rVV10": 0.01}}, {"quantity": "saddle's energy from the gas", "definition": "The energy of saddle 2 less that of the reactants apart. It's negative where the saddle lies below the gas's level.", "eV": {"r²SCAN+rVV10": -0.42, "CCSD(T) on a cluster": -0.02, "HSE06-D3(BJ)": -0.2, "rev-vdW-DF2": -0.29, "RPBE": 0.42, "ωB97M-V": -0.21}, "agreement": "The slab's 4 methods with dispersion agree on the sign, and span 0.22 eV, or 52% of r²SCAN+rVV10's value. RPBE, without dispersion, has the opposite sign to r²SCAN+rVV10.", "zero_point_term_to_add_eV": {"r²SCAN+rVV10": 0.17}}, {"quantity": "reverse barrier", "definition": "The energy of saddle 2 less that of the path's end. It's the largest such rise on the way back from the path's end.", "eV": {"r²SCAN+rVV10": 0.54, "CCSD(T) on a cluster": 0.73, "HSE06-D3(BJ)": 0.62, "rev-vdW-DF2": 0.56, "RPBE": 0.92, "ωB97M-V": 0.58}, "agreement": "The slab's 4 methods with dispersion span 0.08 eV, or 15% of r²SCAN+rVV10's value.", "zero_point_term_to_add_eV": {"r²SCAN+rVV10": -0.02}}, {"quantity": "largest rise", "definition": "Each method's own largest rise from one state to a later one, between the reactants and the products, among the states that it calculated. In r²SCAN+rVV10 it's from the adsorbed complex to the products apart. In r²SCAN+rVV10 its surface after the step lies 0.20 eV above the lowest product found, so a better way to the gas may need up to that much less.", "eV": {"r²SCAN+rVV10": 1.08, "CCSD(T) on a cluster": 0.91, "HSE06-D3(BJ)": 0.95, "rev-vdW-DF2": 0.85, "RPBE": 0.76, "ωB97M-V": 0.98}, "agreement": "The slab's 4 methods with dispersion span 0.23 eV, or 21% of r²SCAN+rVV10's value.", "zero_point_term_to_add_eV": {"r²SCAN+rVV10": -0.08}}, {"quantity": "adsorption energy", "definition": "The energy of the adsorbed complex less that of the reactants apart. It's negative where the gas binds, before it reacts. Only places near the reacting sites were searched.", "eV": {"r²SCAN+rVV10": -1.08, "CCSD(T) on a cluster": -0.87, "HSE06-D3(BJ)": -0.91, "rev-vdW-DF2": -0.91, "RPBE": -0.34, "ωB97M-V": -0.93}, "agreement": "The slab's 4 methods with dispersion agree on the sign, and span 0.17 eV, or 16% of r²SCAN+rVV10's value. RPBE, without dispersion, has the same sign as r²SCAN+rVV10.", "zero_point_term_to_add_eV": {"r²SCAN+rVV10": 0.16}}, {"quantity": "reaction energy", "definition": "The energy of the products apart less that of the reactants apart. It's negative where the step releases energy. The surface after was relaxed from this path's end, and may not be in its lowest form.", "eV": {"r²SCAN+rVV10": -0.01, "CCSD(T) on a cluster": 0.03, "HSE06-D3(BJ)": 0.03, "rev-vdW-DF2": -0.06, "RPBE": -0.34, "ωB97M-V": 0.05}, "agreement": "The slab's 4 methods with dispersion disagree on the sign, and span 0.11 eV.", "zero_point_term_to_add_eV": {"r²SCAN+rVV10": 0.08}}, {"quantity": "reaction energy to the lowest product found", "definition": "The same equation's energy, to the lowest product of a separate search over sites and conformers, which a learned potential proposed and DFT relaxed. No path to that product is given. This case's series take this value. Its route or site: by a relay. In it O78 is bonded to H108 and Si71; H108 is bonded to O78.", "eV": {"r²SCAN+rVV10": -0.21, "CCSD(T) on a cluster": -0.16, "HSE06-D3(BJ)": -0.16, "rev-vdW-DF2": -0.26, "RPBE": -0.47, "ωB97M-V": -0.16}, "agreement": "The slab's 4 methods with dispersion agree on the sign, and span 0.10 eV, or 48% of r²SCAN+rVV10's value. RPBE, without dispersion, has the same sign as r²SCAN+rVV10."}, {"quantity": "reaction energy before anything leaves", "definition": "The energy of the path's end less that of the reactants apart.", "eV": {"r²SCAN+rVV10": -0.95, "CCSD(T) on a cluster": -0.76, "HSE06-D3(BJ)": -0.82, "rev-vdW-DF2": -0.85, "RPBE": -0.5, "ωB97M-V": -0.78}, "agreement": "The slab's 4 methods with dispersion agree on the sign, and span 0.17 eV, or 18% of r²SCAN+rVV10's value. RPBE, without dispersion, has the same sign as r²SCAN+rVV10.", "zero_point_term_to_add_eV": {"r²SCAN+rVV10": 0.19}}, {"quantity": "desorption energy of what leaves", "definition": "The energy of the products apart less that of the path's end. It includes the surface's relaxation afterwards, and no barrier to it was searched for. In r²SCAN+rVV10 its surface after the step lies 0.20 eV above the lowest product found, so a better way to the gas may need up to that much less.", "eV": {"r²SCAN+rVV10": 0.95, "CCSD(T) on a cluster": 0.79, "HSE06-D3(BJ)": 0.85, "rev-vdW-DF2": 0.8, "RPBE": 0.16, "ωB97M-V": 0.83}, "agreement": "The slab's 4 methods with dispersion agree on the sign, and span 0.15 eV, or 16% of r²SCAN+rVV10's value. RPBE, without dispersion, has the same sign as r²SCAN+rVV10.", "zero_point_term_to_add_eV": {"r²SCAN+rVV10": -0.11}}], "rate_constants": {"about": "log₁₀ of rates in s⁻¹ over one saddle at one site, by harmonic transition-state theory. Each takes its method's energies, and r²SCAN+rVV10's quantum vibrations of the atoms that the zero-point terms cover, with those under 50 cm⁻¹ raised to that. The spread is that of the methods with dispersion. It isn't the whole error, since tunnelling, other paths, anharmonic motion and the other atoms' entropy are left out. None is given where a barrier is too low for the theory, or from a molecule that the method binds by under 3kT. They haven't been checked against measurements, and aren't rates of growth or etching.", "tables": [{"of": "From the adsorbed complex over saddle 2. The molecule can desorb instead, so this doesn't rank gases by how readily they react. The products lie above this saddle, so the whole step can be far slower.", "rates": [{"celsius": 25, "log10_per_second": {"r²SCAN+rVV10": 0.4, "CCSD(T) on a cluster": -2.7, "HSE06-D3(BJ)": -0.4, "rev-vdW-DF2": 1.3, "RPBE": -1.1, "ωB97M-V": -0.5}, "spread_in_decades": 4.0}, {"celsius": 250, "log10_per_second": {"r²SCAN+rVV10": 5.3, "CCSD(T) on a cluster": 3.5, "HSE06-D3(BJ)": 4.8, "rev-vdW-DF2": 5.8, "RPBE": 4.4, "ωB97M-V": 4.7}, "spread_in_decades": 2.3}, {"celsius": 600, "log10_per_second": {"r²SCAN+rVV10": 7.8, "CCSD(T) on a cluster": 6.7, "HSE06-D3(BJ)": 7.5, "rev-vdW-DF2": 8.1, "RPBE": null, "ωB97M-V": 7.5}, "spread_in_decades": 1.4}]}, {"of": "Backwards from the path's end over saddle 2. The molecule can desorb instead, so this doesn't rank gases by how readily they react.", "rates": [{"celsius": 25, "log10_per_second": {"r²SCAN+rVV10": 3.1, "CCSD(T) on a cluster": -0.2, "HSE06-D3(BJ)": 1.7, "rev-vdW-DF2": 2.6, "RPBE": null, "ωB97M-V": 2.4}, "spread_in_decades": 3.3}, {"celsius": 250, "log10_per_second": {"r²SCAN+rVV10": 6.8, "CCSD(T) on a cluster": 4.9, "HSE06-D3(BJ)": 6.0, "rev-vdW-DF2": 6.5, "RPBE": null, "ωB97M-V": 6.4}, "spread_in_decades": 1.9}, {"celsius": 600, "log10_per_second": {"r²SCAN+rVV10": 8.7, "CCSD(T) on a cluster": 7.6, "HSE06-D3(BJ)": 8.2, "rev-vdW-DF2": 8.6, "RPBE": null, "ωB97M-V": 8.5}, "spread_in_decades": 1.1}]}]}, "notes": ["Where two minima follow each other on the path, the saddle between them wasn't located. They can differ in conformation or in bonding.", "No saddle was located between the path's start and intermediate 1. But a chain of 20 DFT points joins them, in steps of at most 0.45 Å for an atom and 0.15 Å for a bond, and in r²SCAN+rVV10 its top lies at -0.70 eV, against -0.42 eV for saddle 2.", "No saddle was located between intermediate 3 and intermediate 4. But a chain of 17 DFT points joins them, in steps of at most 0.45 Å for an atom and 0.15 Å for a bond, and in r²SCAN+rVV10 its top lies at -0.80 eV, against -0.42 eV for saddle 2.", "No saddle was located between intermediate 5 and the path's end. But a chain of 26 DFT points joins them, in steps of at most 0.45 Å for an atom and 0.15 Å for a bond, and in r²SCAN+rVV10 its top lies at -0.90 eV, against -0.42 eV for saddle 2."], "states": {"about": "All of these are r²SCAN+rVV10's, unless a key names another method. An atom's number is its place in the cell, and a bonded neighbour is any atom within about 1.3 times the sum of the covalent radii, which at a saddle can be a mere contact. Energies count from the surface before the step, with any arriving gas far away. An imaginary wavenumber is from DFT's curvature along a direction that the optimiser's model gave, so its size is a lower limit. Stiff vibrations are the harmonic ones above 1300 cm⁻¹, of the atoms around the reacting bonds alone. A slab's gap and edges are those of the whole thin slab at its k-points, surface states and underside included, so they aren't the material's own. Where a molecule has no bound empty level, its LUMO is a state of its box. The dipole is the whole cell's, and is positive where its positive end is on top.", "in_order": [{"state": "the surface before the step", "is": "a minimum", "lengths_Å": {"Si74–O78": 1.6}, "stiff_vibrations_per_cm": [3785], "bonded_neighbours_Å": {"Si74": "F100 1.56, F103 1.57, F101 1.57, O78 1.60", "O78": "Si74 1.60, Si71 1.63"}, "bader_charges_e": {"Si74": 3.39, "O78": -1.68}, "gap_eV": {"r²SCAN+rVV10": 6.44, "HSE06-D3(BJ)": 7.54}, "band_edges_from_the_vacuum_eV": {"r²SCAN+rVV10": {"highest_filled": -8.2, "lowest_empty": -1.76}, "HSE06-D3(BJ)": {"highest_filled": -9.14, "lowest_empty": -1.6}}, "dipole_e_Å": -0.34, "angles_deg": {"Si74–O78–Si71": 142}}, {"state": "the first arriving gas", "is": "a molecule of HF", "lengths_Å": {"F105–H106": 0.92}, "stiff_vibrations_per_cm": [4095], "bonded_neighbours_Å": {"F105": "H106 0.92", "H106": "F105 0.92"}, "bader_charges_e": {"F105": -0.72, "H106": 0.72}, "homo_lumo_gap_eV": {"r²SCAN+rVV10": 9.73, "HSE06-D3(BJ)": 10.74}}, {"state": "the second arriving gas", "is": "a molecule of HF", "lengths_Å": {"F107–H108": 0.92}, "stiff_vibrations_per_cm": [4095], "bonded_neighbours_Å": {"F107": "H108 0.92", "H108": "F107 0.92"}, "bader_charges_e": {"F107": -0.72, "H108": 0.72}, "homo_lumo_gap_eV": {"r²SCAN+rVV10": 9.73, "HSE06-D3(BJ)": 10.74}}, {"state": "the adsorbed complex", "is": "a minimum off the path, the lowest that was found with the gas whole, which may lie at another site", "energy_eV": -1.08, "lengths_Å": {"F107–H106": 3.21, "F105–H106": 0.98, "F107–H108": 0.94, "H106–O90": 1.52, "F105–H95": 2.09}, "stiff_vibrations_per_cm": [2934, 3624, 3637], "bonded_neighbours_Å": {"O90": "H91 0.97, Si69 1.65", "H95": "O94 0.97", "F105": "H106 0.98", "H106": "F105 0.98", "F107": "H108 0.94", "H108": "F107 0.94"}, "bader_charges_e": {"O90": -1.44, "H95": 0.63, "F105": -0.78, "H106": 0.75, "F107": -0.78, "H108": 0.75, "sum over the atoms from the gas": -0.05}, "gap_eV": {"r²SCAN+rVV10": 6.46, "HSE06-D3(BJ)": 7.61}, "dipole_e_Å": -0.49}, {"state": "the path's start", "is": "a minimum", "energy_eV": -1.03, "lengths_Å": {"Si74–F105": 2.86, "F107–H106": 1.65, "O78–H108": 3.51, "F105–H106": 0.94, "F107–H108": 1.0, "Si74–O78": 1.6}}, {"state": "intermediate 1", "is": "a minimum", "energy_eV": -0.73, "lengths_Å": {"Si74–F105": 1.93, "F107–H106": 1.29, "O78–H108": 2.91, "F105–H106": 1.03, "F107–H108": 1.04, "Si74–O78": 1.62}}, {"state": "saddle 1", "is": "a saddle", "energy_eV": -0.73, "lengths_Å": {"Si74–F105": 1.83, "F107–H106": 1.16, "O78–H108": 2.85, "F105–H106": 1.11, "F107–H108": 1.12, "Si74–O78": 1.63}, "angles_deg": {"H106–F105–Si74": 119, "O78–Si74–F105": 88, "F105–H106–F107": 178, "H108–F107–H106": 112, "F107–H108–O78": 87, "Si74–O78–H108": 109}, "imaginary_wavenumber_per_cm": 93, "stiff_vibrations_per_cm": [1382, 1493, 2021, 3604], "bonded_neighbours_Å": {"Si74": "F101 1.58, F100 1.58, F103 1.70, F105 1.83, O78 1.63", "O78": "Si71 1.62, Si74 1.63", "F105": "H106 1.11, Si74 1.83", "H106": "F105 1.11, F107 1.16", "F107": "H108 1.12, H106 1.16", "H108": "F107 1.12, O90 1.21"}, "bader_charges_e": {"Si74": 3.4, "O78": -1.67, "F105": -0.81, "H106": 0.74, "F107": -0.74, "H108": 0.72}, "gap_eV": {"r²SCAN+rVV10": 6.49, "HSE06-D3(BJ)": 7.65}, "dipole_e_Å": -0.73, "other_bonds_since_the_reactants": "O90–H108 formed"}, {"state": "intermediate 2", "is": "a minimum", "energy_eV": -0.74, "lengths_Å": {"Si74–F105": 1.74, "F107–H106": 1.04, "O78–H108": 2.82, "F105–H106": 1.27, "F107–H108": 1.28, "Si74–O78": 1.65}, "other_bonds_since_the_reactants": "O90–H108 formed"}, {"state": "saddle 2", "is": "a saddle", "energy_eV": -0.42, "lengths_Å": {"Si74–F105": 1.68, "F107–H106": 0.96, "O78–H108": 1.9, "F105–H106": 1.53, "F107–H108": 2.01, "Si74–O78": 1.68}, "angles_deg": {"H106–F105–Si74": 123, "O78–Si74–F105": 91, "F105–H106–F107": 164, "H108–F107–H106": 87, "F107–H108–O78": 97, "Si74–O78–H108": 120}, "imaginary_wavenumber_per_cm": 344, "stiff_vibrations_per_cm": [1665, 3210, 3277, 3376], "bonded_neighbours_Å": {"Si74": "F100 1.59, F101 1.60, F105 1.68, F103 1.74, O78 1.68", "O78": "Si71 1.63, Si74 1.68", "F105": "Si74 1.68", "H106": "F107 0.96", "F107": "H106 0.96", "H108": "O90 1.00"}, "bader_charges_e": {"Si74": 3.39, "O78": -1.66, "F105": -0.85, "H106": 0.76, "F107": -0.78, "H108": 0.7}, "gap_eV": {"r²SCAN+rVV10": 6.34, "HSE06-D3(BJ)": 7.49}, "dipole_e_Å": -1.09, "other_bonds_since_the_reactants": "O90–H108 formed"}, {"state": "intermediate 3", "is": "a minimum", "energy_eV": -0.93, "lengths_Å": {"Si74–F105": 1.68, "F107–H106": 0.95, "O78–H108": 1.1, "F105–H106": 1.6, "F107–H108": 2.87, "Si74–O78": 1.75}}, {"state": "intermediate 4", "is": "a minimum", "energy_eV": -0.83, "lengths_Å": {"Si74–F105": 1.62, "F107–H106": 0.94, "O78–H108": 1.0, "F105–H106": 2.98, "F107–H108": 3.21, "Si74–O78": 1.82}}, {"state": "saddle 3", "is": "a saddle", "energy_eV": -0.83, "lengths_Å": {"Si74–F105": 1.61, "F107–H106": 0.95, "O78–H108": 1.0, "F105–H106": 3.18, "F107–H108": 3.19, "Si74–O78": 1.86}, "angles_deg": {"H106–F105–Si74": 123, "O78–Si74–F105": 83, "F105–H106–F107": 119, "H108–F107–H106": 34, "F107–H108–O78": 134, "Si74–O78–H108": 113}, "imaginary_wavenumber_per_cm": 35, "stiff_vibrations_per_cm": [1329, 3161, 3557, 3637], "bonded_neighbours_Å": {"Si74": "F101 1.57, F105 1.61, F100 1.62, F103 1.66, O78 1.86", "O78": "H108 1.00, Si71 1.69, Si74 1.86", "F105": "Si74 1.61", "H106": "F107 0.95", "F107": "H106 0.95", "H108": "O78 1.00"}, "bader_charges_e": {"Si74": 3.4, "O78": -1.53, "F105": -0.86, "H106": 0.74, "F107": -0.76, "H108": 0.68}, "gap_eV": {"r²SCAN+rVV10": 6.31, "HSE06-D3(BJ)": 7.47}, "dipole_e_Å": -1.08}, {"state": "intermediate 5", "is": "a minimum", "energy_eV": -0.97, "lengths_Å": {"Si74–F105": 1.59, "F107–H106": 0.95, "O78–H108": 0.98, "F105–H106": 3.98, "F107–H108": 3.19, "Si74–O78": 2.03}}, {"state": "the path's end", "is": "a minimum", "energy_eV": -0.95, "lengths_Å": {"Si74–F105": 1.57, "F107–H106": 0.95, "O78–H108": 0.97, "F105–H106": 4.92, "F107–H108": 3.42, "Si74–O78": 2.79}, "stiff_vibrations_per_cm": [3352, 3620, 3670], "bonded_neighbours_Å": {"Si74": "F101 1.55, F100 1.56, F105 1.57, F103 1.58", "O78": "H108 0.97, Si71 1.62", "F105": "Si74 1.57", "H106": "F107 0.95", "F107": "H106 0.95", "H108": "O78 0.97"}, "bader_charges_e": {"Si74": 3.4, "O78": -1.47, "F105": -0.85, "H106": 0.74, "F107": -0.77, "H108": 0.64}, "gap_eV": {"r²SCAN+rVV10": 6.45, "HSE06-D3(BJ)": 7.59}, "dipole_e_Å": -0.61}, {"state": "the surface after the step", "is": "a minimum", "lengths_Å": {"O78–H108": 0.97}, "stiff_vibrations_per_cm": [3567, 3730], "bonded_neighbours_Å": {"O78": "H108 0.97, Si71 1.61", "H108": "O78 0.97"}, "bader_charges_e": {"O78": -1.49, "H108": 0.65}, "gap_eV": {"r²SCAN+rVV10": 6.4, "HSE06-D3(BJ)": 7.51}, "band_edges_from_the_vacuum_eV": {"r²SCAN+rVV10": {"highest_filled": -8.17, "lowest_empty": -1.77}, "HSE06-D3(BJ)": {"highest_filled": -9.11, "lowest_empty": -1.6}}, "dipole_e_Å": -0.35}, {"state": "the first leaving gas", "is": "a molecule of HF", "lengths_Å": {"F107–H106": 0.92}, "stiff_vibrations_per_cm": [4092], "bonded_neighbours_Å": {"H106": "F107 0.92", "F107": "H106 0.92"}, "bader_charges_e": {"H106": 0.72, "F107": -0.72}, "homo_lumo_gap_eV": {"r²SCAN+rVV10": 9.74, "HSE06-D3(BJ)": 10.74}}, {"state": "the second leaving gas", "is": "a molecule of SiF₄", "lengths_Å": {"Si74–F105": 1.56}, "bonded_neighbours_Å": {"Si74": "F103 1.56, F105 1.56, F101 1.56, F100 1.56", "F105": "Si74 1.56"}, "bader_charges_e": {"Si74": 3.4, "F105": -0.85}, "homo_lumo_gap_eV": {"r²SCAN+rVV10": 10.51, "HSE06-D3(BJ)": 11.53}}]}, "structures": {"about": "Positions in Å of the reacting groups and the atoms that hold them, with the vacuum along +z. The minima and saddles are r²SCAN+rVV10's. The slab is periodic in its plane, so two bonded atoms may be printed a cell apart.", "the path's start": "Si71 10.75 0.40 14.54; Si74 9.06 0.88 17.03; O78 9.48 0.37 15.57; O90 7.39 -1.43 14.96; F100 7.80 0.12 17.55; F101 10.23 0.82 18.06; F103 8.67 2.41 16.95; F105 9.73 -1.89 17.30; H106 8.96 -2.42 17.23; F107 7.54 -3.08 16.71; H108 7.38 -2.42 15.98", "saddle 1": "Si71 10.88 0.47 14.58; Si74 9.61 1.59 17.04; O78 9.85 0.54 15.82; O90 7.45 -1.31 14.78; F100 8.19 2.27 17.22; F101 10.70 1.74 18.18; F103 10.21 2.94 16.20; F105 8.95 0.19 18.02; H106 8.59 -0.72 17.49; F107 8.18 -1.68 16.97; H108 7.86 -1.49 15.92", "saddle 2": "Si71 10.70 0.45 14.60; Si74 9.33 1.47 16.99; O78 9.45 0.47 15.64; O90 7.54 -1.25 14.66; F100 8.03 2.36 17.23; F101 10.63 1.49 17.92; F103 10.00 2.80 16.10; F105 8.65 0.21 17.88; H106 8.72 -1.25 17.43; F107 8.67 -2.06 16.92; H108 8.17 -0.91 15.35", "saddle 3": "Si71 10.81 0.43 14.54; Si74 9.21 1.66 17.01; O78 9.53 0.44 15.64; O90 7.50 -1.12 14.83; F100 8.47 3.06 17.34; F101 10.06 1.15 18.22; F103 10.40 2.50 16.21; F105 7.84 0.83 17.15; H106 7.52 -2.17 16.16; F107 7.70 -2.87 16.77; H108 8.76 -0.16 15.46", "the path's end": "Si71 10.77 0.41 14.59; Si74 9.70 2.34 17.83; O78 9.64 0.48 15.75; O90 7.48 -1.15 14.83; F100 9.77 3.43 18.94; F101 9.94 0.95 18.49; F103 10.82 2.72 16.79; F105 8.28 2.47 17.17; H106 7.47 -2.24 16.01; F107 7.53 -2.94 16.66; H108 8.80 0.04 15.57"}, "run_times": ["r²SCAN+rVV10 relaxation, with the learned potential PET-MAD choosing the steps, 20 runs (100 to 108 atoms): 38 to 538 s each on 16 vCPUs (AMD EPYC, AMD EPYC 9755, Intel Xeon).", "r²SCAN+rVV10 single point, with a search for lower electronic states, 36 runs (100 to 108 atoms): 43 to 139 s each on 16 vCPUs (AMD EPYC, AMD EPYC 9755, Intel Xeon, Intel Xeon 6975P-C).", "search for the lowest product with the learned potential PET-MAD and D3(BJ), 4 runs (102 to 108 atoms): 469 to 750 s each on 16 vCPUs (AMD EPYC).", "r²SCAN+rVV10 relaxation of a molecule in the DFT code, with the learned potential PET-MAD choosing the steps, 6 runs (2 to 5 atoms): 11 to 41 s each on 8 vCPUs (AMD EPYC, AMD EPYC 9755).", "r²SCAN+rVV10 single point of a molecule in the DFT code, with a search for lower electronic states, 6 runs (2 to 5 atoms): 17 to 45 s each on 8 vCPUs (AMD EPYC, AMD EPYC 9755).", "relaxations with the learned potential PET-MAD and D3(BJ) (104 atoms): 745 s on 8 vCPUs (AMD EPYC).", "search for the step's paths with the learned potential PET-MAD and D3(BJ) (108 atoms): 9,434 s on 16 vCPUs (AMD EPYC).", "starts for a second search with the learned potential PET-MAD and D3(BJ) (108 atoms): 601 s on 8 vCPUs (AMD EPYC).", "searches for saddles and their ends with a learned potential, and not DFT (108 atoms): 61 s on one shared H100.", "single points on a second search's paths with the learned potential PET-MAD and D3(BJ) (108 atoms): 229 s on 4 vCPUs (AMD EPYC).", "r²SCAN+rVV10 search for saddles and their ends in the DFT code, with the learned potential PET-MAD choosing the steps (108 atoms): 2,009 s on 16 vCPUs (Intel Xeon).", "first guesses at the step's saddles with the learned potential PET-MAD and D3(BJ) (106 atoms): 461 s on 16 vCPUs (AMD EPYC).", "relaxations with a learned potential, and not DFT (101 atoms): 68 s on one shared H100.", "checks of the proposed structures with the learned potential PET-MAD and D3(BJ) (106 atoms): 49 s on 8 vCPUs (AMD EPYC).", "rev-vdW-DF2 single point, with a search for lower electronic states, 2 runs (101 to 104 atoms): 28 to 60 s each on 16 vCPUs (AMD EPYC).", "RPBE single point, with a search for lower electronic states, 2 runs (101 to 104 atoms): 33 to 37 s each on 16 vCPUs (AMD EPYC, Intel Xeon).", "HSE06-D3(BJ) single point, with a search for lower electronic states, 2 runs (101 to 104 atoms): 11 to 13 s each on one H200.", "ωB97M-V single point, with a search for lower electronic states, 2 runs (101 to 104 atoms): 23 s each on one H200.", "rev-vdW-DF2 single point of a molecule in the DFT code, with a search for lower electronic states, 4 runs (2 to 5 atoms): 9 to 24 s each on 8 vCPUs (AMD EPYC, AMD EPYC 9755).", "RPBE single point of a molecule in the DFT code, with a search for lower electronic states, 4 runs (2 to 5 atoms): 6 to 15 s each on 8 vCPUs (AMD EPYC, AMD EPYC 9755).", "HSE06-D3(BJ) single point of a molecule in the DFT code, with a search for lower electronic states, 4 runs (2 to 5 atoms): 12 to 25 s each on 8 vCPUs (AMD EPYC, AMD EPYC 9755).", "ωB97M-V single point of a molecule in the DFT code, with a search for lower electronic states, 4 runs (2 to 5 atoms): 30 to 56 s each on 8 vCPUs (AMD EPYC, AMD EPYC 9755).", "rev-vdW-DF2 single points on 5 structures in the DFT code, with a search for lower electronic states (108 atoms): 281 s on 16 vCPUs (AMD EPYC).", "RPBE single points on 5 structures in the DFT code, with a search for lower electronic states (108 atoms): 180 s on 16 vCPUs (AMD EPYC).", "HSE06-D3(BJ) single points on 5 structures in the DFT code, with a search for lower electronic states (108 atoms): 61 s on one H200.", "ωB97M-V single points on 5 structures in the DFT code, with a search for lower electronic states (108 atoms): 113 s on one H200.", "r²SCAN+rVV10 force constants by finite differences in the DFT code, 13 runs (101 to 108 atoms): 241 to 1,253 s each on 16 vCPUs (AMD EPYC, AMD EPYC 9755, Intel Xeon, Intel Xeon 6975P-C).", "r²SCAN+rVV10 force constants by finite differences in the DFT code, 4 runs (2 to 5 atoms): 25 to 86 s each on 8 vCPUs (AMD EPYC, AMD EPYC 9755).", "search for adsorbed complexes with the learned potential PET-MAD and D3(BJ), 4 runs (108 atoms): 944 to 1,144 s each on 16 vCPUs (AMD EPYC, AMD EPYC 9755).", "r²SCAN+rVV10 search for a saddle and its ends in the DFT code, with the learned potential PET-MAD choosing the steps, 3 runs (108 atoms): 428 to 861 s each on 16 vCPUs (AMD EPYC 9755).", "r²SCAN+rVV10 chain of points between two minima in the DFT code, with the learned potential PET-MAD choosing the steps, 3 runs (108 atoms): 541 to 1,139 s each on 16 vCPUs (AMD EPYC 9755).", "rev-vdW-DF2 single points on 6 structures in the DFT code, with a search for lower electronic states (108 atoms): 432 s on 16 vCPUs (AMD EPYC 9755).", "RPBE single points on 6 structures in the DFT code, with a search for lower electronic states (108 atoms): 229 s on 16 vCPUs (AMD EPYC 9755).", "HSE06-D3(BJ) single points on 6 structures in the DFT code, with a search for lower electronic states (108 atoms): 79 s on one H100.", "ωB97M-V single points on 6 structures in the DFT code, with a search for lower electronic states (108 atoms): 150 s on one H100.", "single points of a molecule or a capped cluster in HSE06-D3(BJ), ωB97M-V, r²SCAN+rVV10, in a triple-zeta basis, in the DFT code, 12 runs (2 to 19 atoms): 3 to 20 s each on 8 vCPUs (AMD EPYC, AMD EPYC 9755).", "CCSD(T) of a molecule or a capped cluster in a triple-zeta basis, with MP2 in a quadruple-zeta one, in the DFT code, 2 runs (9 to 15 atoms): 41 to 61 s each on 16 vCPUs (AMD EPYC 9755).", "CCSD(T) of a molecule or a capped cluster in a triple-zeta basis, with MP2 in a quadruple-zeta one, in the DFT code, 5 runs (2 to 12 atoms): 3 to 45 s each on 8 vCPUs (AMD EPYC, AMD EPYC 9755).", "CCSD(T) of a molecule or a capped cluster in a triple-zeta basis, with MP2 in a quadruple-zeta one, in the DFT code, 5 runs (19 atoms): 56 to 70 s each on 32 vCPUs (AMD EPYC 9755, Intel Xeon 6975P-C)."]}